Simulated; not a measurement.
{"series": "β-Hydride elimination from X in PH2X, in the gas", "what_changes": "the ligand X", "about": "These values are gathered from the members' own records, and the series may have further members that aren't given here. A pair of members is compared in the methods that have both. The methods disagree on it if two put it in opposite orders, each by more than any stated margin, and it's otherwise too close to tell if one is within that margin. Signs are counted likewise. A percentage is null where the mean size is within the margin. Agreement between methods doesn't show that they're right.", "quantities": [{"quantity": "the reaction's enthalpy at 298 K, in kJ/mol", "methods_and_checks": ["Single points, in Gaussian bases, on PBE0-D3(BJ) structures, with shared vibrational and spin–orbit terms. CCSD(T) is in a triple-zeta basis, with MP2's correction to quadruple zeta. A member may never have been made. The check that follows covers only the members that are marked as within it. On 16 measured enthalpies of reductive elimination (of H2, CH4, SiH4 or a halogen, mostly from groups 13 and 14), ωB97M-V is off by a mean of 11 kJ/mol (3.7%), and passes the marks that were set beforehand."], "members": [{"member": "PH2Et (X = Et)", "ωB97M-V": 101.3, "PBE0-D3(BJ)": 116.1, "r²SCAN-D4": 106.5, "ωB97M(2)": 102.7, "CCSD(T)": 96.7}, {"member": "PH2(nPr) (X = nPr, propyl)", "ωB97M-V": 89.7, "PBE0-D3(BJ)": 102.0, "r²SCAN-D4": 92.0, "ωB97M(2)": 91.6, "CCSD(T)": 86.9}, {"member": "PH2(iPr) (X = iPr, isopropyl)", "ωB97M-V": 91.0, "PBE0-D3(BJ)": 102.5, "r²SCAN-D4": 93.0, "ωB97M(2)": 93.3, "CCSD(T)": 88.7}, {"member": "PH2(iBu) (X = iBu, isobutyl)", "ωB97M-V": 78.2, "PBE0-D3(BJ)": 88.4, "r²SCAN-D4": 77.9, "ωB97M(2)": 80.3, "CCSD(T)": 76.9}, {"member": "PH2(tBu) (X = tBu, tert-butyl)", "ωB97M-V": 83.7, "PBE0-D3(BJ)": 91.9, "r²SCAN-D4": 82.9, "ωB97M(2)": 86.9, "CCSD(T)": 83.3}, {"member": "PH2(vinyl) (X = vinyl, vinyl)", "ωB97M-V": 150.9, "PBE0-D3(BJ)": 172.1, "r²SCAN-D4": 161.4, "ωB97M(2)": 146.8, "CCSD(T)": 144.1}, {"member": "PH2(NHMe) (X = NHMe, methylamido)", "ωB97M-V": 93.0, "PBE0-D3(BJ)": 104.4, "r²SCAN-D4": 95.0, "ωB97M(2)": 92.0, "CCSD(T)": 84.9}, {"member": "PH2(NMe2) (X = NMe2, dimethylamido)", "ωB97M-V": 79.8, "PBE0-D3(BJ)": 88.5, "r²SCAN-D4": 78.2, "ωB97M(2)": 79.8, "CCSD(T)": 73.7}, {"member": "PH2(NEtMe) (X = NEtMe, ethylmethylamido)", "ωB97M-V": 59.7, "PBE0-D3(BJ)": 66.1, "r²SCAN-D4": 54.9, "ωB97M(2)": 59.6, "CCSD(T)": 55.5}, {"member": "PH2(NEt2) (X = NEt2, diethylamido)", "ωB97M-V": 56.6, "PBE0-D3(BJ)": 63.2, "r²SCAN-D4": 51.7, "ωB97M(2)": 56.2, "CCSD(T)": 52.5}, {"member": "PH2(NiPr2) (X = NiPr2, diisopropylamido)", "ωB97M-V": 49.3, "PBE0-D3(BJ)": 55.0, "r²SCAN-D4": 41.1, "ωB97M(2)": 48.1, "CCSD(T)": 44.8}, {"member": "PH2(OMe) (X = OMe, methoxo)", "ωB97M-V": 84.1, "PBE0-D3(BJ)": 89.0, "r²SCAN-D4": 84.4, "ωB97M(2)": 81.5, "CCSD(T)": 78.4}, {"member": "PH2(OEt) (X = OEt, ethoxo)", "ωB97M-V": 60.9, "PBE0-D3(BJ)": 63.2, "r²SCAN-D4": 57.4, "ωB97M(2)": 59.9, "CCSD(T)": 58.8}, {"member": "PH2(OiPr) (X = OiPr, isopropoxo)", "ωB97M-V": 43.7, "PBE0-D3(BJ)": 44.5, "r²SCAN-D4": 37.9, "ωB97M(2)": 43.6, "CCSD(T)": 43.9}], "agreement": {"margin": 4.0, "all methods": {"on_each_member's_sign": {"agree": 14, "disagree": 0}, "on_each_pair's_order": {"agree": 76, "disagree": 0, "too_close_to_tell": 15}}, "PBE0-D3(BJ) against ωB97M-V": {"on_each_member's_sign": {"agree": 14, "disagree": 0}, "on_each_pair's_order": {"agree": 79, "disagree": 0, "too_close_to_tell": 12}, "mean_difference": 8.93, "mean_absolute_difference_as_percent_of_the_mean_size": 11.1, "mean_absolute_difference_in_changes_between_members_as_percent_of_their_mean_size": 20.4}, "r²SCAN-D4 against ωB97M-V": {"on_each_member's_sign": {"agree": 14, "disagree": 0}, "on_each_pair's_order": {"agree": 82, "disagree": 0, "too_close_to_tell": 9}, "mean_difference": -0.543, "mean_absolute_difference_as_percent_of_the_mean_size": 4.7, "mean_absolute_difference_in_changes_between_members_as_percent_of_their_mean_size": 19.1}, "ωB97M(2) against ωB97M-V": {"on_each_member's_sign": {"agree": 14, "disagree": 0}, "on_each_pair's_order": {"agree": 80, "disagree": 0, "too_close_to_tell": 11}, "mean_difference": 0.0286, "mean_absolute_difference_as_percent_of_the_mean_size": 1.9, "mean_absolute_difference_in_changes_between_members_as_percent_of_their_mean_size": 7.9}, "CCSD(T) against ωB97M-V": {"on_each_member's_sign": {"agree": 14, "disagree": 0}, "on_each_pair's_order": {"agree": 79, "disagree": 0, "too_close_to_tell": 12}, "mean_difference": -3.77, "mean_absolute_difference_as_percent_of_the_mean_size": 4.7, "mean_absolute_difference_in_changes_between_members_as_percent_of_their_mean_size": 9.8}}}, {"quantity": "the saddle point's enthalpy over the separate reactants at 298 K, in kJ/mol", "methods_and_checks": ["Single points, in Gaussian bases, on PBE0-D3(BJ) structures, with shared vibrational and spin–orbit terms. CCSD(T) is in a triple-zeta basis, with MP2's correction to quadruple zeta. A member may never have been made. The check that follows covers only the members that are marked as within it. A check on 9 measured activation energies (of β-hydride elimination from alkyls of B, Al and Ga, and of the decay of SiH4, Si2H6 and GeH4) missed its marks, as only 5 gave a saddle in PBE0. With ωB97M-V added for such saddles, 9 of the same cases give one, and ωB97M-V is off by a mean of 10 kJ/mol (6.3%), and most on Si2H6, whose saddle lies under its products. Its changes between like molecules are 83% off, and too few are clear for a verdict."], "members": [{"member": "PH2Et (X = Et)", "ωB97M-V": 301.8, "PBE0-D3(BJ)": 284.3, "r²SCAN-D4": 269.3, "ωB97M(2)": 303.1, "CCSD(T)": 291.0}, {"member": "PH2(nPr) (X = nPr, propyl)", "ωB97M-V": 299.0, "PBE0-D3(BJ)": 280.5, "r²SCAN-D4": 265.3, "ωB97M(2)": 299.7, "CCSD(T)": 288.0}, {"member": "PH2(iPr) (X = iPr, isopropyl)", "ωB97M-V": 293.2, "PBE0-D3(BJ)": 271.3, "r²SCAN-D4": 254.1, "ωB97M(2)": 294.0, "CCSD(T)": 280.1}, {"member": "PH2(iBu) (X = iBu, isobutyl)", "ωB97M-V": 295.0, "PBE0-D3(BJ)": 275.9, "r²SCAN-D4": 260.0, "ωB97M(2)": 294.5, "CCSD(T)": 283.9}, {"member": "PH2(tBu) (X = tBu, tert-butyl)", "ωB97M-V": 289.4, "PBE0-D3(BJ)": 262.6, "r²SCAN-D4": 243.2, "ωB97M(2)": 290.2, "CCSD(T)": 274.1}, {"member": "PH2(vinyl) (X = vinyl, vinyl)", "ωB97M-V": 324.3, "PBE0-D3(BJ)": 311.1, "r²SCAN-D4": 305.8, "ωB97M(2)": 325.0, "CCSD(T)": 323.9}, {"member": "PH2(NMe2) (X = NMe2, dimethylamido)", "ωB97M-V": 331.0, "PBE0-D3(BJ)": 307.0, "r²SCAN-D4": 284.3, "ωB97M(2)": 327.3, "CCSD(T)": 307.7}, {"member": "PH2(NEtMe) (X = NEtMe, ethylmethylamido)", "ωB97M-V": 335.6, "PBE0-D3(BJ)": 319.6, "r²SCAN-D4": 305.6, "ωB97M(2)": 338.9, "CCSD(T)": 334.8}, {"member": "PH2(NEt2) (X = NEt2, diethylamido)", "ωB97M-V": 331.4, "PBE0-D3(BJ)": 303.5, "r²SCAN-D4": 292.8, "ωB97M(2)": 330.9, "CCSD(T)": 321.6}, {"member": "PH2(OMe) (X = OMe, methoxo)", "ωB97M-V": 318.6, "PBE0-D3(BJ)": 297.0, "r²SCAN-D4": 285.0, "ωB97M(2)": 318.6, "CCSD(T)": 309.6}, {"member": "PH2(OEt) (X = OEt, ethoxo)", "ωB97M-V": 321.2, "PBE0-D3(BJ)": 307.8, "r²SCAN-D4": 304.7, "ωB97M(2)": 326.2, "CCSD(T)": 327.2}, {"member": "PH2(OiPr) (X = OiPr, isopropoxo)", "ωB97M-V": 305.6, "PBE0-D3(BJ)": 291.5, "r²SCAN-D4": 285.6, "ωB97M(2)": 309.6, "CCSD(T)": 311.4}], "agreement": {"margin": 4.0, "all methods": {"on_each_member's_sign": {"agree": 12, "disagree": 0}, "on_each_pair's_order": {"agree": 49, "disagree": 4, "too_close_to_tell": 13}}, "PBE0-D3(BJ) against ωB97M-V": {"on_each_member's_sign": {"agree": 12, "disagree": 0}, "on_each_pair's_order": {"agree": 54, "disagree": 3, "too_close_to_tell": 9}, "mean_difference": -19.5, "mean_absolute_difference_as_percent_of_the_mean_size": 6.2, "mean_absolute_difference_in_changes_between_members_as_percent_of_their_mean_size": 30.3}, "r²SCAN-D4 against ωB97M-V": {"on_each_member's_sign": {"agree": 12, "disagree": 0}, "on_each_pair's_order": {"agree": 49, "disagree": 4, "too_close_to_tell": 13}, "mean_difference": -32.5, "mean_absolute_difference_as_percent_of_the_mean_size": 10.4, "mean_absolute_difference_in_changes_between_members_as_percent_of_their_mean_size": 58.8}, "ωB97M(2) against ωB97M-V": {"on_each_member's_sign": {"agree": 12, "disagree": 0}, "on_each_pair's_order": {"agree": 56, "disagree": 0, "too_close_to_tell": 10}, "mean_difference": 0.992, "mean_absolute_difference_as_percent_of_the_mean_size": 0.6, "mean_absolute_difference_in_changes_between_members_as_percent_of_their_mean_size": 13.0}, "CCSD(T) against ωB97M-V": {"on_each_member's_sign": {"agree": 12, "disagree": 0}, "on_each_pair's_order": {"agree": 51, "disagree": 3, "too_close_to_tell": 12}, "mean_difference": -7.73, "mean_absolute_difference_as_percent_of_the_mean_size": 3.1, "mean_absolute_difference_in_changes_between_members_as_percent_of_their_mean_size": 50.7}}}]}